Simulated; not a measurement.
{"formula": "PrH2", "space_group": "Fm-3m", "property": "relaxed structure and ground state", "method": {"name": "r²SCAN+D4", "program": "our DFT code", "in_general": "The crystal is relaxed with density functional theory in our DFT code, a plane-wave PAW code, using r²SCAN+D4, with spin. That is r²SCAN, a meta-GGA functional, with the D4 correction for dispersion forces. DFT starts from a learned potential's guess (PET-MAD or PET-OMat) where that lies near the starting structure, and from the starting structure too where the guess goes far. A few collinear magnetic orders are tried wherever a moment survives, and the relaxation keeps the starting symmetry unless such an order lowers it. All this is at 0 K, for perfectly ordered crystals, without zero-point energy, spin–orbit coupling or a Hubbard U. D4 adds an attraction between pairs of atoms, whose strength goes by their elements, their numbers of neighbours and their estimated charges, and a term for triples. For many elements the pairs' strength can change abruptly with the number of neighbours, which put steps of up to 40 meV per atom in the energies of their measured crystals as we scaled the cells. Such steps turned up with Be, Na, Mg, K, Ca, Cr, Mn, Fe, Co, Ni, Rb, Sr, Tc, Ru, Pd, In, Sn, Cs, Ba, Eu, Re, Os, Tl and Pb, though seldom with some of them. Smaller ones, of up to about 7 meV per atom, also turned up with some of the other elements, most often Mo and W.", "caveats": ["Holding 4f in the core leaves false steps in formation energy. Beyond La's own error against measurement, our sesquioxides in plain r²SCAN are bound too weakly by 0.4 eV for each Pr, 0.25 for Nd and 0.1 for Sm, and too strongly by up to 0.1 for Tb to Er and 0.2 for Tm.", "The steps are smaller in alloys. The energy above competing phases mostly cancels these steps. A frozen 4f shell overstates the lanthanides' contraction. In our r²SCAN tests against measured cells, insulators' volumes were typically 2% too large with Pr or Nd and 1 to 2% too small with Dy to Tm, against 0.5% too large with Y, La or Lu.", "Our PAW files hold the 4f electrons of Pr in the core, as those of a trivalent ion, so its 4f moments and levels are left out unless a method treats that shell by name."]}, "notes": ["Pr is calculated as trivalent, with its 4f electrons held in the core, so their moment and levels are left out. Its PAW file is pslibrary's, regenerated by Quantum ESPRESSO 7.5's atomic code with an added f projector that was set by agreement with VASP.", "Holding 4f in the core leaves false steps in formation energy. Beyond La's own error against measurement, our sesquioxides in plain r²SCAN are bound too weakly by 0.4 eV for each Pr, 0.25 for Nd and 0.1 for Sm, and too strongly by up to 0.1 for Tb to Er and 0.2 for Tm. Gd's and Lu's, with 4f in the valence, are 0.15 and 0.2 too weak on that scale. The steps are smaller in alloys. The energy above competing phases mostly cancels these steps. A frozen 4f shell overstates the lanthanides' contraction. In our r²SCAN tests against measured cells, insulators' volumes were typically 2% too large with Pr or Nd and 1 to 2% too small with Dy to Tm, against 0.5% too large with Y, La or Lu."], "structure": {"cell": {"a": 5.537}, "sites": [["Pr", "4a", 0, 0, 0], ["H", "8c", 0.25, 0.25, 0.25]], "relaxed_in": "r²SCAN+D4", "starting_structure": "a measured one, of the deuterated compound, from the Crystallography Open Database", "before_relaxation": {"space_group": "Fm-3m", "cell": {"a": 5.491}, "sites": [["Pr", "4a", 0, 0, 0], ["H", "8c", 0.25, 0.25, 0.25]]}}, "values": {"volume_Å3_per_atom": 14.15, "density_g_per_cm3": 5.59, "formation_energy_eV_per_atom": -0.767, "band_gap_eV": 0.0, "magnetic_order_without_4f_moments": "none"}, "measured": ["Measured at an unlisted temperature: a = 5.491 Å (Arons and Cable, Solid State Communications 55, 835, 1985; COD 1537670). That crystal had deuterium in place of hydrogen. The relaxed volume is 2.5% larger."], "notes_on_the_results": {"notes": ["Relaxed PrH₂: space group Fm-3m, 3 atoms in the primitive cell, 14.15 Å³ per atom, 5.59 g/cm³", "Neighbours: Pr has 8 H at 2.40 Å and 12 Pr at 3.92 Å [PrH₈ cube]. H has 4 Pr at 2.40 Å.", "Formation energy: −0.767 eV per atom, from double hcp Pr (space group P6_3/mmc) and H₂ molecules.", "Magnetism: no moments. No lower state came from starting with parallel spins. Pr's 4f moment is left out, since its 4f electrons are held in the core.", "Band gap (r²SCAN+D4): none, so it is a metal. The density of states at the Fermi level, averaged over about 0.1 eV, is 0.26 per eV per atom."]}, "run_times": {"this_calculation": ["Our DFT code, r²SCAN+D4 single point, 4 runs (3 atoms): from 5 s (6×6×6 k-mesh, spin-polarised) to 7 s (9×9×9 k-mesh, spin-polarised, light settings) on 4 vCPUs, summing to 22 s.", "Our DFT code, r²SCAN+D4 relaxation, 2 runs (3 atoms): 6 s (1,024 k-points, 5 steps) and 8 s (17×17×17 k-mesh, 4 steps) on 4 vCPUs.", "Our DFT code, r²SCAN+D4 single point with band energies (3 atoms, 1,024 k-points, bands at 177 k-points): 8 s on 4 vCPUs (Intel Xeon).", "Together these used 2.9 vCPU-minutes."]}}